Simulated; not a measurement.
{"formula": "Ni9CuSb2", "space_group": "P4/mmm", "property": "orbital make-up of the electronic states", "method": {"name": "r²SCAN, with Löwdin's projections of the states", "program": "our DFT code", "known_error": "In our tests on 61 crystals, our DFT code and VASP agreed within 0.05 eV on a centre and 1 point on a share nine times in ten, but another choice of orbitals often changes a share by 10 to 60% of itself, and typically moves a centre by 0.1 eV, or by 0.3 for an early metal's d and 0.7 for a metal's p."}, "notes": ["Our DFT code projects the states on free atoms' orbitals, made orthogonal by Löwdin's method, and our own script averages over energy, so counts and shares are approximate.", "A shell's centre is the mean energy of the middle 80% of its filled states, over all its element's atoms, and its marks are the means around their 10% and 90% points. Its count includes its share of the bonds, so a formally empty shell has one too.", "Energies are from the Fermi level, and states are counted down to −12 eV, or −17 for Sb 5s and Sb 5p. A shell may have gaps between its marks, so its centre is a mean and needn't be a level. Weight in a distant band can pull a mark far out, and the centre too.", "Densities of states are of both spins, and are converged to about 5%, except beside narrow peaks and in dips. Those at the Fermi level are averaged over about 0.1 eV, so beside a steep edge they take in its tail.", "The rest of the states lies in shells that aren't named, such as most elements' outer s, or in no orbital, as between the atoms. Most metals' empty p shells aren't projected on, so their neighbours' counts and shares take in part of that weight.", "These states are calculated without spin–orbit coupling, which would split Sb 5p.", "The remaining notes are on the crystal's structure and ground state.", "r²SCAN can give a metal moments that are too large, or that the real one lacks, and can choose the wrong order."], "values": {"filled_shells": {"Ni 3d": {"electrons_per_atom": 8.9, "centre_eV": -1.93, "lower_mark_eV": -3.8, "upper_mark_eV": -0.6}, "Cu 3d": {"electrons_per_atom": 9.7, "centre_eV": -2.8, "lower_mark_eV": -4.1, "upper_mark_eV": -1.0}, "Sb 5s": {"electrons_per_atom": 1.6, "centre_eV": -10.93, "lower_mark_eV": -12.6, "upper_mark_eV": -4.3}, "Sb 5p": {"electrons_per_atom": 3.5, "centre_eV": -5.37, "lower_mark_eV": -7.5, "upper_mark_eV": -2.4}}, "states_at_the_fermi_level_per_eV_per_atom": 0.39, "mean_states_per_eV_per_atom_in_ranges_from_the_fermi_level": {"−1.5 to 0 eV": 2.07, "−0.3 to 0 eV": 0.7, "0 to 0.3 eV": 0.53, "0 to 1.5 eV": 0.47}, "shares_at_the_fermi_level_percent": {"Ni 3d": 77, "Sb 5p": 6, "Cu 3d": 5, "Sb 5s": 2, "the rest": 11}, "states_at_the_fermi_level_per_eV_per_atom_of_its_element": {"Ni 3d": 0.4, "Cu 3d": 0.24, "Sb 5s": 0.04, "Sb 5p": 0.13}}, "structure": {"cell": {"a": 3.658, "c": 10.723}, "sites": [["Ni", "1a", 0, 0, 0], ["Ni", "2e", 0, 0.5, 0.5], ["Ni", "2g", 0, 0, 0.332], ["Ni", "4i", 0, 0.5, 0.1534], ["Cu", "1c", 0.5, 0.5, 0], ["Sb", "2h", 0.5, 0.5, 0.3225]], "relaxed_in": "r²SCAN", "starting_structure": "a calculated one from the Alexandria database"}, "ground_state": {"method": "r²SCAN", "program": "our DFT code", "energy_above_hull_meV_per_atom": 36, "magnetic_order": "ferromagnetic"}, "notes_on_the_results": {"notes": ["Within 1.5 eV of the Fermi level the density of states, per eV and atom and averaged over about 0.1 eV, is highest (3.23) at −1.35 eV. It stays above half of that from −2.98 to −0.38 eV, which reaches beyond those 1.5 eV. Within 1.5 eV of the Fermi level it is lowest (0.34) at the upper end of that range."]}, "run_times": {"this_property": ["Our DFT code, r²SCAN single point with density of states (12 atoms, 400 k-points, 1,944-point k-mesh for the density of states, spin-polarised): 91 s on 16 vCPUs (AMD EPYC)."]}}